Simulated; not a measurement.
{"material": "amorphous Ge₅₀Se₅₀", "family": "selector and phase-change alloys", "design": {"base": "Ge", "second": "Se", "second_percent": 50, "third": null, "third_percent": 0, "fourth": null, "fourth_percent": 0}, "nominal_atomic_percent": {"Ge": 50.0, "Se": 50.0}, "method": "One cell of this glass, which learned potentials quenched from the melt and DFT then relaxed. One cell's values scatter about the glass's. The melts were cooled under a load, which was chosen to bring six trial glasses near their measured densities. So fast a quench leaves more disorder than a real glass has, and the composition may really crystallise or unmix. VASP then calculated the cells in r²SCAN+rVV10 at one k-point, without spin. A learned potential proposes how the ions follow a strain or a field, and directions in which it slides are pinned. That can leave one cell's modulus a fifth too high. The moduli are Voigt's averages, an upper bound. Neighbours are counted within 0.4 Å of the sum of their covalent radii but not across four-membered rings, and their means are over the atoms. The mean bond length averages each kind of bond's median. The formation energy is from the elements' crystals and molecules, with no correction. The electrons' responses are plain r²SCAN's. The spectrum is of independent electrons on a finer mesh, with the empty bands raised by HSE06's shift. Tauc's line is fitted where α is 100,000 to 400,000 per cm. The index is at 1550 nm, from that spectrum alone. The index leaves out the defects' absorption, below the Tauc gap or under 0.25 eV in r²SCAN. A nearly gapless cell's index can be a fifth from the others'.", "check_against_measurements": {"summary": "Against measurements on chalcogenide films and glasses, this method's mean error, and its root-mean-square error in a change, were: density 3% low and 4% (32 cases, and 1 with no value); Young's modulus 14% low and 20% (32 cases); index 7% high and 11% (18 cases); dielectric constant κ 4% high and 24% (8 cases, and 2 with no value); Tauc gap 22% low and 29% (27 cases). Over amorphous materials of all sorts, they were 1% high and 2% for 50 bond lengths, and 1% high and 13% for 53 coordination numbers. Between like materials the Tauc gap did no better than predicting no change. There were too few cases to judge dielectric constant κ. No formation energy or thermal conductivity was compared.", "properties": {"density": {"bar": "met", "least_change_taken_as_resolved": "10%"}, "Young's modulus": {"bar": "missed, with an error in a change of 20%, against a bar of 13% and 44% for predicting no change", "least_change_taken_as_resolved": "22%"}, "refractive index": {"bar": "missed, with an error in a change of 11%, against a bar of 3.5% and 22% for predicting no change", "least_change_taken_as_resolved": "13%"}, "mean bond length": {"bar": "missed, with an error in a change of 2.7% among films, against a bar of 2% and 22% for predicting no change", "least_change_taken_as_resolved": "4%"}, "mean coordination number": {"bar": "missed, with an error in a change of 13% (15% among films), against a bar of 10% and 69% for predicting no change", "least_change_taken_as_resolved": "17%"}}, "failed": {"Tauc gap, between like materials": "an error in a change of 29%, against a bar of 9% and 24% for predicting no change"}}, "atoms_in_the_cell": {"Ge": 50, "Se": 50}, "density_g_per_cm3": 4.76, "youngs_modulus_gpa": 28.1, "mean_coordination": 3.0, "mean_bond_length_angstrom": 2.485, "formation_energy_ev_per_atom": -0.116, "static_dielectric_constant": 18.438, "refractive_index": 3.566, "tauc_gap_ev": 0.777, "bulk_modulus_gpa": 22.277, "shear_modulus_gpa": 10.893, "electronic_dielectric_constant": 10.686, "hse06_gap_between_levels_at_gamma_ev": 0.81, "failures": [], "structure_from_the_learned_potential": {"cubic_cell_side_angstrom": 13.802, "positions_angstrom": {"Ge": [[2.228, 11.979, 9.669], [9.101, 6.322, 11.459], [11.84, 6.81, 4.593], [7.668, 9.456, 6.7], [4.556, 11.905, 0.123], [7.05, 9.769, 13.255], [4.778, 9.186, 3.05], [3.31, 4.326, 6.287], [0.449, 3.19, 0.348], [8.819, 11.223, 12.202], [5.459, 1.728, 4.868], [8.371, 0.729, 2.624], [9.771, 12.911, 0.076], [11.969, 6.378, 0.446], [2.208, 2.425, 4.121], [5.77, 3.797, 6.739], [7.213, 4.781, 4.916], [0.05, 3.651, 7.484], [13.589, 11.267, 12.095], [6.081, 2.665, 10.353], [3.42, 4.824, 13.136], [7.385, 4.857, 2.349], [6.155, 13.411, 12.607], [10.282, 3.385, 5.948], [4.481, 0.849, 1.678], [3.387, 1.038, 8.334], [0.458, 7.43, 0.838], [3.05, 12.249, 4.107], [3.935, 10.438, 6.94], [12.131, 13.758, 13.448], [0.115, 0.658, 10.676], [13.152, 6.171, 7.052], [11.861, 12.66, 3.403], [9.031, 4.434, 9.718], [7.08, 7.483, 0.365], [10.45, 2.829, 8.355], [8.651, 13.684, 6.743], [0.679, 7.128, 12.175], [6.945, 5.154, 8.476], [10.505, 6.122, 2.461], [1.114, 9.561, 4.205], [6.563, 7.358, 7.426], [3.278, 8.626, 13.448], [11.893, 8.761, 9.437], [0.058, 9.117, 10.889], [3.019, 6.75, 7.025], [13.588, 4.948, 11.193], [12.179, 2.947, 4.417], [10.654, 10.687, 6.568], [9.712, 9.719, 10.328]], "Se": [[11.508, 6.451, 8.91], [8.595, 1.885, 5.301], [9.708, 0.67, 8.821], [7.518, 5.459, 13.045], [13.224, 4.891, 3.536], [2.523, 10.262, 2.324], [5.219, 4.857, 10.149], [9.489, 12.194, 2.393], [12.657, 9.955, 7.5], [6.123, 1.749, 8.105], [10.788, 7.69, 12.569], [4.951, 10.042, 12.101], [13.651, 1.814, 5.939], [1.707, 5.265, 1.152], [0.913, 11.629, 5.289], [6.083, 10.883, 5.752], [8.234, 2.812, 11.283], [9.649, 3.916, 2.315], [4.532, 8.229, 8.362], [1.179, 6.811, 8.525], [3.031, 6.87, 11.651], [5.93, 6.847, 5.188], [3.3, 0.802, 5.781], [9.455, 9.25, 5.117], [8.923, 10.954, 8.321], [1.676, 9.744, 9.244], [2.203, 0.227, 2.537], [2.301, 3.511, 8.388], [1.899, 12.476, 11.99], [2.614, 7.817, 4.87], [4.705, 1.352, 11.738], [0.86, 13.54, 8.481], [12.872, 11.498, 0.507], [4.412, 12.131, 8.824], [11.834, 1.294, 2.732], [4.54, 3.054, 2.968], [6.08, 13.589, 3.416], [12.103, 4.212, 13.097], [12.781, 8.85, 3.454], [7.424, 12.52, 10.777], [6.373, 10.848, 1.537], [8.274, 7.374, 2.446], [12.008, 12.753, 10.992], [4.8, 7.266, 1.211], [9.258, 5.514, 6.017], [7.905, 8.142, 10.404], [12.617, 2.793, 9.441], [7.951, 0.777, 0.012], [1.668, 3.391, 11.91], [11.025, 12.907, 5.837]]}}, "structure_relaxed_by_dft": {"cubic_cell_side_angstrom": 13.829, "positions_angstrom": {"Ge": [[2.24, 12.052, 9.775], [9.112, 6.338, 11.505], [11.702, 6.794, 4.569], [7.703, 9.501, 6.834], [4.503, 11.896, 0.039], [7.074, 9.818, 13.317], [4.691, 9.285, 3.033], [3.358, 4.334, 6.198], [0.502, 3.149, 0.17], [8.863, 11.25, 12.261], [5.442, 1.782, 4.844], [8.473, 0.694, 2.708], [9.764, 12.928, 0.125], [12.05, 6.314, 0.42], [2.157, 2.457, 4.25], [5.828, 3.787, 6.67], [7.22, 4.871, 4.835], [0.033, 3.683, 7.448], [13.609, 11.376, 12.158], [6.093, 2.633, 10.348], [3.487, 4.838, 13.164], [7.358, 4.874, 2.285], [6.168, 13.416, 12.644], [10.287, 3.345, 5.923], [4.542, 0.774, 1.746], [3.415, 1.061, 8.326], [0.499, 7.386, 0.93], [3.063, 12.226, 4.087], [3.895, 10.441, 6.997], [12.141, 13.785, 13.606], [0.091, 0.74, 10.648], [13.182, 6.269, 6.978], [11.88, 12.553, 3.46], [9.061, 4.464, 9.755], [7.065, 7.536, 0.364], [10.445, 2.82, 8.342], [8.651, 13.648, 6.729], [0.702, 7.076, 12.278], [6.977, 5.137, 8.484], [10.517, 6.049, 2.373], [1.018, 9.619, 4.184], [6.596, 7.363, 7.471], [3.301, 8.709, 13.41], [11.975, 8.806, 9.547], [0.075, 9.158, 11.07], [2.98, 6.764, 6.899], [13.729, 5.006, 11.006], [12.165, 2.911, 4.367], [10.746, 10.697, 6.697], [9.797, 9.733, 10.427]], "Se": [[11.504, 6.568, 8.877], [8.591, 1.837, 5.306], [9.644, 0.673, 8.797], [7.363, 5.541, 12.956], [13.168, 4.877, 3.499], [2.402, 10.3, 2.279], [5.174, 4.794, 10.104], [9.479, 12.121, 2.435], [12.769, 10.043, 7.649], [6.106, 1.708, 8.094], [10.723, 7.723, 12.671], [5.041, 10.068, 12.058], [13.754, 1.828, 5.843], [1.717, 5.185, 1.166], [0.955, 11.656, 5.355], [6.074, 10.872, 5.865], [8.254, 2.803, 11.292], [9.602, 3.838, 2.252], [4.502, 8.176, 8.32], [1.191, 6.895, 8.454], [3.082, 6.895, 11.711], [5.998, 6.938, 5.185], [3.319, 0.731, 5.793], [9.511, 9.282, 5.249], [9.006, 11.014, 8.412], [1.851, 9.762, 9.591], [2.207, 0.232, 2.566], [2.313, 3.527, 8.303], [1.885, 12.668, 12.081], [2.486, 7.774, 4.734], [4.714, 1.314, 11.748], [0.82, 13.504, 8.52], [12.816, 11.43, 0.53], [4.416, 12.155, 8.857], [11.827, 1.196, 2.756], [4.624, 3.046, 2.868], [6.166, 13.603, 3.566], [12.212, 4.23, 12.982], [12.649, 8.984, 3.587], [7.502, 12.592, 10.83], [6.318, 10.913, 1.543], [8.333, 7.396, 2.393], [11.992, 12.869, 11.102], [4.778, 7.369, 1.22], [9.298, 5.514, 5.967], [7.96, 8.189, 10.444], [12.613, 2.692, 9.36], [7.924, 0.758, 0.089], [1.837, 3.449, 11.818], [11.107, 12.904, 5.887]]}}, "run_times": ["melt and quench on a learned NEP in LAMMPS, and an anneal on PET-MAD-S 1.6, 6 runs (100 atoms): 1,397 to 1,467 s each on 4 vCPUs (AMD EPYC).", "r²SCAN+rVV10 relaxation in VASP, 6 runs (100 atoms): 383 to 1,181 s each on 16 vCPUs (AMD EPYC, Intel Xeon).", "r²SCAN response to a field in VASP, 4 runs (100 atoms): 1,326 to 2,323 s each on 16 vCPUs (AMD EPYC, Intel Xeon).", "r²SCAN+rVV10 force constants in VASP, 4 runs (100 atoms): 348 to 622 s each on 16 vCPUs (AMD EPYC, Intel Xeon).", "r²SCAN+rVV10 elastic constants in VASP, 6 runs (100 atoms): 581 to 1,309 s each on 16 vCPUs (Intel Xeon).", "HSE06 levels in VASP, 4 runs (100 atoms): 147 to 205 s each on 16 vCPUs (AMD EPYC, Intel Xeon).", "r²SCAN optical spectrum in VASP, 4 runs (100 atoms): 354 to 462 s each on 16 vCPUs (AMD EPYC, Intel Xeon)."]}